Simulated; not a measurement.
{"formula": "Zr2RhGa2", "space_group": "C2/m", "property": "relaxed structure and formation energy", "method": {"name": "r²SCAN", "program": "dft", "known_error": "On alloys and other crystals with few anions or none in our tests, it missed measured formation enthalpies by 0.05 eV per atom and volumes by 1.5% on average. Its competing phases and elements may have used any of our builds. Put on one zero, their energies agreed within 0.13 meV per atom in nine of ten, but about one magnetic run in fifty ended in another state."}, "notes": ["The hull is built from a list of measured and predicted phases of these elements, in the same method. Most of those were relaxed by a learned potential and then loosely by DFT, which in a few left the potential's cell as it was.", "In our tests the cohesive energies of 22 transition metals missed by 0.4 eV per atom on average, and a compound carries its elements' errors in proportion.", "The states at the Fermi level are averaged over about 0.1 eV.", "A label such as Zr1 counts that element's sites, in the structure's order.", "The formation energy is relative to ω-Zr (lower in r²SCAN than its usual form), fcc Rh and α-Ga.", "Our list of phases has no other structure of this formula, so none was compared."], "values": {"formation_energy_eV_per_atom": -0.77, "energy_above_hull_meV_per_atom": 60, "cohesive_energy_eV_per_atom": 5.27, "band_gap_eV": 0.0, "states_at_fermi_level_per_eV_per_atom": 0.56, "unenhanced_sommerfeld_coefficient_mJ_per_K2_per_mol_of_atoms": 1.33, "density_g_per_cm3": 7.82, "volume_Å3_per_atom": 18.04, "magnetic_order": "none", "dimensions_of_bonding": 3, "is_polar": false, "nearest_neighbours_Å": {"Rh–Ga": 2.44, "Ga–Ga": 2.51, "Zr–Ga": 2.8}, "neighbours": {"Zr1": "6 Ga (2 at 2.80 and 4 at 2.90 Å), 4 Rh (2 at 2.83, 1 at 3.17 and 1 at 3.19 Å) and 4 Zr (1 at 3.38, 1 at 3.41 and 2 at 3.63 Å) [1 more Ga at 3.40 Å]", "Zr2": "6 Ga at 2.82 to 2.99 Å, 2 Rh at 3.00 Å and 6 Zr at 3.38 to 3.67 Å", "Rh": "4 Ga (2 at 2.44, 1 at 2.55 and 1 at 2.57 Å) and 6 Zr at 2.83 to 3.19 Å", "Ga1": "3 Rh (2 at 2.44 and 1 at 2.55 Å), 1 Ga at 2.51 Å and 5 Zr (1 at 2.82 and 4 at 2.90 Å)", "Ga2": "1 Ga at 2.57 Å, 1 Rh at 2.57 Å and 7 Zr at 2.80 to 2.99 Å"}, "shortest_distances_of_other_pairs_Å": {"Rh–Rh": 3.27}, "lowest_mixture_of_other_formulas": [{"formula": "ZrRhGa", "space_group": "P-62m", "share_of_atoms": 0.6, "formation_energy_eV_per_atom": -0.9, "structure_is_from": "the Materials Project"}, {"formula": "ZrGa", "space_group": "I4_1/amd", "share_of_atoms": 0.4, "formation_energy_eV_per_atom": -0.724, "structure_is_from": "the Materials Project"}], "energy_above_that_mixture_meV_per_atom": 60}, "structure": {"cell": {"a": 10.397, "b": 3.961, "c": 9.812, "beta": 116.79}, "sites": [["Zr", "4i", -0.0062, 0, 0.1709], ["Zr", "4i", 0.1844, 0, 0.6136], ["Rh", "4i", 0.2893, 0, 0.1458], ["Ga", "4i", 0.365, 0, 0.9316], ["Ga", "4i", 0.4677, 0, 0.6118]], "relaxed_in": "r²SCAN", "before_relaxation": {"source": "a calculated one from the Alexandria database", "space_group": "C2/m", "cell": {"a": 10.422, "b": 3.947, "c": 9.919, "beta": 115.81}, "sites": [["Zr", "4i", 0.0034, 0, 0.176], ["Zr", "4i", 0.186, 0, 0.6199], ["Rh", "4i", 0.2912, 0, 0.163], ["Ga", "4i", 0.365, 0, 0.9439], ["Ga", "4i", 0.4614, 0, 0.6081]]}}, "notes_on_the_results": {"notes": ["DFT reaches this structure both by itself and after a learned potential has taken the relaxation's first steps. No distortion of lower symmetry was looked for, except any that an order of spins or orbitals brings, so the crystal may be unstable against one.", "No lower state came from starting with parallel or opposed spins."]}, "run_times": {"relaxation_and_ground_state": ["The learned potential PET-MAD, first guess at the structure, which DFT may not use (10 atoms): 11 s on 4 vCPUs (AMD EPYC).", "r²SCAN single point, 4 runs (10 atoms): from 18 s (200 k-points, light settings) to 59 s (64 k-points, spin-polarised) on 4 vCPUs (Intel Xeon), summing to 2.0 min.", "r²SCAN single point, 9 runs: from 7 s (10 atoms, 200 k-points, spin-polarised, light settings) to 95 s (20 atoms, 100 k-points, spin-polarised, light settings) on 16 vCPUs, summing to 4.0 min.", "r²SCAN relaxation, 2 runs (10 atoms): 29 s (240 k-points, 11 steps) and 34 s (100 k-points, 8 steps) on 16 vCPUs (Intel Xeon).", "r²SCAN single point with band energies (10 atoms, 288 k-points, bands at 346 k-points): 12 s on 16 vCPUs (Intel Xeon).", "Together these used 92 vCPU-minutes."]}}